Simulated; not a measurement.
{"formula": "RhPd12Pt3", "space_group": "P4/mmm", "property": "magnetocrystalline anisotropy and orbital moments", "method": {"name": "r²SCAN with spin–orbit coupling, in the projected form, by second variation, summed by tetrahedra, without the spins' canting", "program": "dft", "known_error": "On 20 ferromagnetic metals in our tests, given their measured structures and orders, it had the measured easy direction for 16 and the anisotropy constant within a factor of two for 10, but another order can reverse its sign. r²SCAN has no unique form for spins that can tilt. On 60 random magnets with small cells, in the DFT code but with smearing, older PAW data and coarser k-meshes, the spin–orbit part in its multicollinear form, which we trust less, differed from the projected form's by a median of 21%, and had the other sign for 6."}, "notes": ["The anisotropy field is 2K/M, the magnetic hardness is √(K/μ₀M²), and the bound on the energy product is for a coercivity as large as that field.", "With so heavy an element, second variation can be a third off a self-consistent result.", "The anisotropy is for 0 K, and includes the dipolar energy. We haven't tested the orbital moments against measurements.", "An element's sites are numbered as they come in the structure.", "The remaining notes are on the crystal's structure and ground state.", "The magnetic orders were compared without spin–orbit coupling, which is strong on Rh, and can change which is lowest.", "r²SCAN can give a metal moments that are too large, or that the real one lacks, and can choose the wrong order."], "values": {"anisotropy_constant_MJ_per_m3": 0.9, "anisotropy_energy_meV_per_magnetic_atom": 1.3, "easy_axis": "c", "direction_is_clear_of_the_k_point_error": true, "anisotropy_field_T": 7.0, "magnetic_hardness_parameter": 3.3, "bound_on_the_energy_product_kJ_per_m3": 21, "spin_magnetisation_T": 0.32, "orbital_moments_μB": {"spins along c": {"Rh": 0.121, "Pd1": 0.047, "Pd2": 0.0, "Pd3": 0.005, "Pd4": 0.045, "Pd5": 0.026, "Pt1": 0.151, "Pt2": 0.139}, "spins along a": {"Rh": 0.113, "Pd1": 0.063, "Pd2": 0.026, "Pd3": 0.027, "Pd4": 0.035, "Pd5": 0.013, "Pt1": 0.15, "Pt2": 0.138}}}, "structure": {"cell": {"a": 3.908, "c": 15.662}, "sites": [["Rh", "1a", 0, 0, 0], ["Pd", "1c", 0.5, 0.5, 0], ["Pd", "1d", 0.5, 0.5, 0.5], ["Pd", "2h", 0.5, 0.5, 0.2484], ["Pd", "4i", 0, 0.5, 0.1229], ["Pd", "4i", 0, 0.5, 0.3748], ["Pt", "1b", 0, 0, 0.5], ["Pt", "2g", 0, 0, 0.2498]], "relaxed_in": "r²SCAN", "starting_structure": "a calculated one from the Alexandria database"}, "ground_state": {"method": "r²SCAN", "program": "dft", "energy_above_hull_meV_per_atom": 22, "magnetic_order": "ferromagnetic"}, "notes_on_the_results": {"notes": ["Spin–orbit coupling is added to the collinear state by second variation. In r²SCAN the spin moments within atomic spheres are Rh 1.29, Pd1 0.50, Pd2 0.33, Pd3 0.35, Pd4 0.41, Pd5 0.33, Pt1 0.38, Pt2 0.35 μB. The magnetic atoms are taken to be those of Rh.", "The easy axis is c. Spins at right angles to it, along a, cost 1.34 meV per magnetic atom more, so K = 0.90 MJ/m³, to within about 0.13 from the k-points and how they are summed.", "In meV per magnetic atom, the energy along a less that along c is made of +1.12 from spin–orbit coupling in second variation with smearing, +0.24 from removing the smearing and −0.01 from the dipolar fields between the atoms (without a sample's shape). Half the change in each element's spin–orbit energy is Rh +0.11, Pd −0.51, Pt +1.43. That splits what two elements cause together equally between them, and would add up to the first part if second order were exact.", "Orbital moments are means over a site's atoms, projected on orthogonalised (Löwdin) atomic orbitals, in second variation, and positive where parallel to the atom's spin.", "The dipolar part is summed over the spin density of the run without spin–orbit coupling. It leaves out each atom's field on itself, taking an atom to be all the points that lie nearest to it.", "In its projected form, r²SCAN sees the spin density only along the direction that is being tested, so a tilt of the spins away from that direction has no exchange field. Symmetry lets the spins cant when they lie along some of these directions. The projected form leaves out the energy of that canting, which can exceed the whole anisotropy, and reverse its sign.", "The finest k-mesh has 5,400 points. The directions' energies are summed on it by tetrahedra, which have no smearing but converge more slowly with the k-mesh. The density, the spin and orbital moments and the elements' shares have a Gaussian smearing of 0.1 eV. The PAW data and the cutoff, of 627 eV, are the defaults of the DFT code."]}, "run_times": {"this_property": ["r²SCAN single point (16 atoms, 200 k-points, spin-polarised): 76 s on 8 vCPUs (Intel Xeon).", "NumPy and SciPy, dipolar sum over the spin density: 12 s on 8 vCPUs (Intel Xeon).", "r²SCAN single point with force-theorem magnetic anisotropy, continued from the converged state, 2 runs (16 atoms, 200 k-points, spin-polarised): 8.8 min (1,600-point k-mesh for the non-self-consistent bands) and 17 min (5,400-point k-mesh for the non-self-consistent bands) on 8 vCPUs (Intel Xeon).", "Together these used 3.7 vCPU-hours."]}}